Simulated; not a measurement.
{"formula": "CaMg2WO6", "space_group": "R3", "property": "electric field gradients and quadrupole couplings", "method": {"name": "r²SCAN", "program": "dft", "known_error": "In our tests on 74 crystals, 83 quadrupole couplings of various elements lay typically 10% from the measured ones, and within 25% four times in five, though small ones can be far off."}, "notes": ["The gradients are for atoms at rest. Vzz is the tensor's principal value of largest size. A coupling is the size of eQVzz/h, for the isotope's tabulated quadrupole moment Q (Stone, IAEA, INDC(NDS)-0833, 2021). A site's number counts its element's sites in the structure's order.", "Spin–orbit coupling is left out, which can move the gradients at and beside W. In our tests it moved some heavy elements' by next to nothing, and Bi's in Bi₂Se₃ by over half.", "We haven't compared a gradient at W with measurement, so the known error doesn't cover it.", "The remaining notes are on the crystal's structure and ground state.", "In a wide-gap oxide of Ti, V, Nb, Ta, Mo or W, the gap in r²SCAN is typically 0 to 15% below the measured edge of absorption, by our tests.", "With spin–orbit coupling a gap in r²SCAN is usually too narrow, so it needn't be nearer the real one than the gap without."], "structure": {"cell": {"a": 5.282, "c": 14.267}, "sites": [["Ca", "3a", 0, 0, 0], ["Mg", "3a", 0, 0, 0.217], ["Mg", "3a", 0, 0, 0.7192], ["W", "3a", 0, 0, 0.5173], ["O", "9b", 0.0258, 0.3445, 0.121], ["O", "9b", 0.0767, 0.7054, 0.2761]], "relaxed_in": "r²SCAN", "starting_structure": "a calculated one from the Alexandria database"}, "values": {"sites": {"Ca": {"Vzz_1e21_V_per_m2": 2.98, "asymmetry": 0.0, "isotope": "43Ca", "quadrupole_coupling_size_MHz": 2.94, "highest_NQR_line_MHz": 0.63}, "Mg1": {"Vzz_1e21_V_per_m2": 1.2, "asymmetry": 0.0, "Vzz_axis": "along c", "isotope": "25Mg", "quadrupole_coupling_size_MHz": 5.76, "highest_NQR_line_MHz": 1.73}, "Mg2": {"Vzz_1e21_V_per_m2": -0.072, "asymmetry": 0.0, "Vzz_axis": "along c", "isotope": "25Mg", "quadrupole_coupling_size_MHz": 0.344, "highest_NQR_line_MHz": 0.103}, "W": {"Vzz_1e21_V_per_m2": 5.53, "asymmetry": 0.0}, "O1": {"Vzz_1e21_V_per_m2": -2.13, "asymmetry": 0.63, "isotope": "17O", "quadrupole_coupling_size_MHz": 1.32, "highest_NQR_line_MHz": 0.371}, "O2": {"Vzz_1e21_V_per_m2": 3.21, "asymmetry": 0.76, "isotope": "17O", "quadrupole_coupling_size_MHz": 1.99, "highest_NQR_line_MHz": 0.547}}}, "ground_state": {"method": "r²SCAN", "program": "dft", "energy_above_hull_meV_per_atom": 83, "magnetic_order": "none"}, "run_times": {"this_property": ["r²SCAN single point with electric field gradients (10 atoms, 7×7×7 k-mesh): 13 s on 4 vCPUs (AMD EPYC)."]}}